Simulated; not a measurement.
{"formula": "BaBiO2F", "space_group": "P2_1/m", "property": "dielectric response", "method": {"name": "r²SCAN perturbation theory, at 0 K", "program": "dft", "known_error": "In our tests of r²SCAN on salts of Pb or Bi, without spin–orbit coupling, the static permittivity was typically 17% from the measured one and up to 68% (12 crystals), and no electronic permittivity under 10 was compared with a measurement."}, "notes": ["The indices and the reflectance, at normal incidence, hold well below the gap and above the vibrations, and the polarisability is by Clausius and Mossotti's relation. A single permittivity is a mean over directions, and the single index and the reflectance follow from the mean electronic permittivity. The principal indices are listed lowest first, and the birefringence is their spread.", "Tensors have x along a and y in the plane of a and b, and a Born tensor is that of the atom at its site's listed position, with a row for each direction of the field. An element's sites are numbered in the structure's order.", "The listed frequencies are harmonic, at Γ and transverse, with each degenerate set given once. Stability away from Γ wasn't calculated."], "caution": "The crystal's structure or ground state is in some doubt; see the notes after the results.", "structure": {"cell": {"a": 6.986, "b": 4.308, "c": 8.205, "beta": 118.02}, "sites": [["Ba", "2e", 0.2239, 0.25, 0.4665], ["Bi", "2e", 0.1826, 0.25, 0.9622], ["O", "2e", 0.0254, 0.25, 0.6796], ["O", "2e", 0.9367, 0.25, 0.0522], ["F", "2e", 0.529, 0.25, 0.3683]], "relaxed_in": "r²SCAN", "starting_structure": "a calculated one from the Open Quantum Materials Database"}, "values": {"static_permittivity": 11.3, "electronic_permittivity": 3.33, "ionic_permittivity": 8.01, "refractive_index": 1.83, "principal_refractive_indices": [1.711, 1.831, 1.927], "birefringence": 0.216, "reflectance_below_the_gap": 0.085, "electronic_polarisability_Å3_per_formula_unit": 11.4, "static_permittivity_tensor": [[7.15, 0, -0.7], [0, 17.7, 0], [-0.7, 0, 9.14]], "electronic_permittivity_tensor": [[3.09, 0, -0.21], [0, 3.71, 0], [-0.21, 0, 3.2]], "born_charges_e": [{"site": "Ba", "mean": 2.65, "tensor": [[2.61, 0, -0.16], [0, 2.74, 0], [-0.05, 0, 2.6]]}, {"site": "Bi", "mean": 3.16, "tensor": [[2.04, 0, -0.42], [0, 4.37, 0], [-0.54, 0, 3.07]]}, {"site": "O1", "mean": -2.11, "tensor": [[-1.38, 0, 0.56], [0, -1.85, 0], [0.14, 0, -3.1]]}, {"site": "O2", "mean": -2.3, "tensor": [[-1.8, 0, 0.26], [0, -3.98, 0], [0.7, 0, -1.11]]}, {"site": "F", "mean": -1.41, "tensor": [[-1.47, 0, -0.23], [0, -1.28, 0], [-0.26, 0, -1.46]]}], "infrared_active_frequencies_cm-1": [39, 64, 101, 158, 167, 182, 222, 241, 308, 332, 466, 578], "permittivity_that_each_adds": [0.11, 0.09, 0.22, 1.31, 0.66, 0.87, 3.87, 0.24, 0.06, 0.04, 0.4, 0.15], "other_optical_frequencies_cm-1": [57, 69, 87, 93, 148, 153, 159, 188, 197, 218, 249, 283, 485, 515, 608], "highest_polar_longitudinal_frequency_cm-1": 635}, "ground_state": {"method": "r²SCAN", "program": "dft", "energy_above_hull_meV_per_atom": 50, "magnetic_order": "none"}, "notes_on_the_results": {"notes": ["Of the 8.01 that the ions add to the mean permittivity, 3.87 comes from the vibration at 222 cm⁻¹ (kinetic energy 92% O), 1.31 from that at 158 cm⁻¹ (76% F and 21% Ba) and 0.87 from that at 182 cm⁻¹ (49% O, 28% F and 19% Ba). The lowest vibration that adds 0.1 or more is at 39 cm⁻¹ (44% Ba, 38% Bi and 12% O), and adds 0.11. The polar vibrations' mean frequency, weighted by what each adds and taken over inverse squares, is 164 cm⁻¹.", "The lowest optical vibration's kinetic energy is 44% Ba, 38% Bi and 12% O, and the highest one's 94% O.", "The structure's symmetry forbids piezoelectricity.", "The remaining notes are on the crystal's structure and ground state.", "The crystal's relaxation moved far from the starting structure.", "Without spin–orbit coupling, a wide gap in r²SCAN of an oxide of Bi is typically within about 10% of the measured edge of absorption."]}, "run_times": {"this_property": ["r²SCAN DFPT Γ-point phonons, permittivity and Born charges with their ground state (10 atoms, 48 k-points, further k-points of its own for the field's response): 20 s on 16 vCPUs (Intel Xeon)."]}}